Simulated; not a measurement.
{"formula": "Mn3Co20B6", "space_group": "Fm-3m", "property": "lattice thermal conductivity", "of": {"temperature_K": 600}, "method": {"name": "the phonons' Boltzmann equation with three-phonon, four-phonon and isotope scattering but none by electrons or spins, and wave-like tunnelling between branches, on forces from r²SCAN", "program": "The DFT code, phono3py 4.13 and FourPhonon 1.3, with our own scripts for the force constants", "known_error": "In our test on six metals, against the lattice's part in published calculations that have the electrons' scattering, three came within 15% and three were about 2 to 4 times too high, and four carbides and nitrides that we checked for their high values were 4 to 9 times too high."}, "notes": ["The crystal is taken as perfectly ordered, and any mixing of its elements on one kind of site, as in a solid solution, would usually lower the conductivity, and greatly if their masses differ widely.", "The conductivity is a mean over directions, for the perfect lattice as it is at 0 K, whether or not that survives to this temperature.", "The force constants were fitted to the forces in 28 randomly displaced supercells, without the long-range forces of Born charges, which need a gap.", "The forces are those of the ferromagnetic state that was calculated, at 0 K. Heat that the spins carry is left out, and so is their scattering of phonons. That scattering would lower the lattice's part, above all where the spins are disordered.", "In r²SCAN the crystal has no gap, or one of under 0.1 eV. Heat that electrons carry, which is most of a good metal's, is left out, and so is their scattering of phonons. In our test, InAs, InSb and black phosphorus, whose calculated gaps are under 0.1 eV, came within 13% of their measured conductivities. Cu, TiC and θ-TaN came within 15% of the lattice's part in published calculations that have that scattering, but W was 4 times as high. Al was about 2 to 3.5 times as high as published even without it. TiN, HfN, TaC and NbC, which were checked for their high values, were 4 to 9 times as high as published lattice parts.", "The strongest bonds set the cubic forces' share, which says little of a loosely held atom.", "The carriers' medians are weighted by the heat that each mode carries, and that of the free path needn't be the product of the other two. These medians follow whichever modes still carry the heat, so more scattering can raise them.", "Branches are counted from the lowest at each wavevector.", "The phonons' mesh has 125 wavevectors, and a listed mode's share of the heat is that of all its equivalent wavevectors together. The modes nearest Γ also stand for the longer waves that the mesh misses, so their shares, and those of the lowest frequencies, depend on the mesh.", "Tunnelling between branches is in the conductivity, and is left out of the shares of the heat and of the medians. Tunnelling isn't calculated again for any figure in grains, with one isotope or without four-phonon scattering.", "The grains' walls are taken to scatter every phonon.", "The heat capacity and the diffusivity too are the vibrations' alone.", "The supercells' electrons are smeared by 0.2 eV, which weakens any anomaly that comes from the Fermi surface.", "Wavevectors q are in the reciprocal axes of the conventional cell.", "The remaining notes are on the crystal's structure and ground state.", "r²SCAN puts the magnetic metals Cr, Fe and Co too low in energy beside many of their compounds, so one that has been made can seem unstable, most of all where that element is among its competing phases.", "r²SCAN can give a metal moments that are too large, or that the real one lacks, and can choose the wrong order."], "structure": {"cell": {"a": 10.435}, "sites": [["Mn", "4a", 0, 0, 0], ["Mn", "8c", 0.25, 0.25, 0.25], ["Co", "32f", 0.3833, 0.3833, 0.3833], ["Co", "48h", 0, 0.173, 0.173], ["B", "24e", 0.2702, 0, 0]], "relaxed_in": "r²SCAN", "starting_structure": "a calculated one from the Materials Project"}, "values": {"conductivity_W_per_m_K": 4.0, "isotopically_pure_conductivity_W_per_m_K": 4.0, "conductivity_in_100_nm_grains_W_per_m_K": 3.2, "lattice_thermal_diffusivity_mm2_per_s": 0.99, "isochoric_heat_capacity_MJ_per_m3_K": 4.05, "heat_carriers": {"median_free_path_nm": 18, "median_speed_km_per_s": 3.3, "median_lifetime_ps": 4.5, "percent_of_heat_capacity_that_carries_half_the_heat": 0.63}, "frequency_below_which_heat_is_carried_cm-1": {"50%": 74, "90%": 169}, "percent_of_heat_by_frequency_cm-1": {"0 to 50": 22, "50 to 75": 28, "75 to 100": 14, "100 to 125": 6, "125 to 150": 16, "150 to 175": 4, "175 to 200": 2, "200 to 225": 3, "over 225": 5}, "percent_of_heat_by_branch": {"1": 18, "2": 23, "3": 22, "4": 2, "5": 1, "6": 4, "7 to 87": 30}, "modes_that_carry_the_most_heat": [{"branch": 3, "at": "q = (1/5, 1/5, 1/5)", "equivalent_wavevectors": 8, "frequency_cm-1": 72, "speed_km_per_s": 6.3, "lifetime_ps": 6.8, "percent_of_heat": 12.8}, {"branch": 8, "at": "q = (3/5, 1/5, 1/5)", "equivalent_wavevectors": 24, "frequency_cm-1": 128, "speed_km_per_s": 4.6, "lifetime_ps": 4.5, "percent_of_heat": 9.8}, {"branch": 3, "at": "q = (2/5, 0, 0)", "equivalent_wavevectors": 6, "frequency_cm-1": 80, "speed_km_per_s": 5.9, "lifetime_ps": 6.8, "percent_of_heat": 8.1}, {"branch": 2, "at": "q = (1/5, 1/5, 1/5)", "equivalent_wavevectors": 8, "frequency_cm-1": 38, "speed_km_per_s": 3.4, "lifetime_ps": 12, "percent_of_heat": 6.7}, {"branch": 1, "at": "q = (1/5, 1/5, 1/5)", "equivalent_wavevectors": 8, "frequency_cm-1": 38, "speed_km_per_s": 3.4, "lifetime_ps": 12, "percent_of_heat": 6.7}, {"branch": 1, "at": "q = (2/5, 0, 0)", "equivalent_wavevectors": 6, "frequency_cm-1": 47, "speed_km_per_s": 3.5, "lifetime_ps": 10, "percent_of_heat": 4.5}, {"branch": 2, "at": "q = (2/5, 0, 0)", "equivalent_wavevectors": 6, "frequency_cm-1": 47, "speed_km_per_s": 3.5, "lifetime_ps": 10, "percent_of_heat": 4.5}, {"branch": 2, "at": "q = (3/5, 1/5, 1/5)", "equivalent_wavevectors": 24, "frequency_cm-1": 74, "speed_km_per_s": 3.1, "lifetime_ps": 4.0, "percent_of_heat": 3.9}], "heat_capacity_weighted_anharmonic_linewidth_percent_of_frequency": 2.2, "cubic_forces_at_classical_thermal_displacements_percent_of_harmonic": 22, "four_phonon_percent_of_heat_carrying_phonons_scattering": 6, "tunnelling_percent_of_conductivity": 12}, "ground_state": {"method": "r²SCAN", "program": "dft", "energy_above_hull_meV_per_atom": 44, "magnetic_order": "ferromagnetic"}, "notes_on_the_results": {"notes": ["The conductivity would be 6% higher without four-phonon scattering, and unchanged in the relaxation-time approximation.", "Our own correction for the longest sound waves, which phono3py's mesh samples poorly, gives 19% of the conductivity.", "A separate calculation of its harmonic spectrum, by frozen waves, found no imaginary mode at its own wavevectors."]}, "run_times": {"this_property": ["Drawing of randomly displaced supercells: 1 s on 4 vCPUs (AMD EPYC).", "r²SCAN single point, 28 runs (spin-polarised): from 3.9 min (116 atoms, 24 k-points) to 9.2 min (145 atoms, 16 k-points) on 16 vCPUs, summing to 2.6 h.", "r²SCAN single point, 4 runs (spin-polarised): from 5.2 min (116 atoms, 32 k-points) to 9.7 min (145 atoms, 50 k-points) on 32 vCPUs (AMD EPYC), summing to 30 min.", "phono3py and FourPhonon, phonon Boltzmann transport with three-phonon scattering and randomly sampled four-phonon processes, after a fit of force constants to given forces (29 atoms, 125 three-phonon q-points): 67 s on 16 vCPUs (AMD EPYC).", "Together these used 57 vCPU-hours."]}}